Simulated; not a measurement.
{"formula": "Be4B", "space_group": "P4/nmm", "property": "a first look at the mean thermal expansion and, from orthorhombic up, each axis's", "method": {"name": "quasi-harmonic phonons in a learned potential, starting from the crystal as relaxed in r²SCAN", "program": "the learned potential PET-OMat", "settings": {"potential": "PET-OMat"}, "run_in": "PET-OMat", "by_quantity": ["bulk modulus: PET-OMat, Reuss's bound at 300 K, on a structure that the potential relaxed and DFT didn't", "Grüneisen parameter: PET-OMat, quasi-harmonic to first order, on a structure that the potential relaxed and DFT didn't, at 300 K", "heat capacity: PET-OMat, quasi-harmonic to first order, at constant pressure, on a structure that the potential relaxed and DFT didn't, at 300 K", "linear thermal expansion: PET-OMat, quasi-harmonic to first order, on a structure that the potential relaxed and DFT didn't, at 300 K; a mean over directions", "mean linear thermal expansion: PET-OMat, quasi-harmonic to first order, on a structure that the potential relaxed and DFT didn't; a mean over directions"], "in_general": "The potential, not DFT, relaxes the crystal, whose phonons are calculated with it pulled and pushed. Grüneisen's relation gives the expansion, at the volume of 0 K. A potential's phonons can change erratically with strain. Which axis expands most is often wrong. The potential gives the forces and stresses. Our own scripts relax the crystal and take its compliance and force constants by finite differences, phonopy interpolates those, and the scripts sum over the modes.", "caveats": ["This first-order formula was chosen here over the full quasi-harmonic one because it matched measured expansions better, and this crystal may have been among those compared."]}, "caution": "Some of these results are doubtful; see the notes after them.", "structure": {"origin_choice": 2, "cell": {"a": 3.349, "c": 6.998}, "sites": [["Be", "2a", 0.75, 0.25, 0], ["Be", "2c", 0.25, 0.25, 0.4809], ["Be", "4f", 0.75, 0.25, 0.3051], ["B", "2c", 0.25, 0.25, 0.1693]], "relaxed_in": "r²SCAN", "starting_structure": "a measured one from the Crystallography Open Database"}, "values": {"mean_linear_thermal_expansion_at_300_K_by_a_learned_potential_in_10⁻⁶/K": 11.1, "mean_linear_thermal_expansion_from_300_to_1000_K_by_a_learned_potential_in_10⁻⁶/K": 15.3, "mean_Grüneisen_parameter_at_300_K_by_a_learned_potential": 1.31, "thermal_pressure_coefficient_at_300_K_by_a_learned_potential_in_MPa/K": 4.22, "Reuss_bulk_modulus_at_300_K_by_a_learned_potential_in_GPa": "125.0 (and 135.6 at 0 K without vibrations)", "heat_capacity_at_constant_pressure_at_300_K_by_a_learned_potential_in_J/(K·mol_of_atoms)": 15.7, "thermal_expansion_along_a_at_300_K_by_a_learned_potential_in_10⁻⁶/K": 11.0, "thermal_expansion_along_b_at_300_K_by_a_learned_potential_in_10⁻⁶/K": 11.0, "thermal_expansion_along_c_at_300_K_by_a_learned_potential_in_10⁻⁶/K": 11.2}, "notes_on_the_results": {"notes": ["Thermal expansion, quasi-harmonic to first order, in the learned potential PET-OMat, which learned PBE. The potential itself relaxed the crystal, to 7.85 Å³ per atom, and every value here is for that structure, which DFT didn't relax. The phonons are on a dense mesh, with the crystal pulled and pushed a little. The axes are those of its cell in P4/nmm, with a = 3.35 and c = 7.00 Å. The values along them are very unsure: the length of our pulls alone can part two equivalent directions by 10 × 10⁻⁶/K, as it did when hcp Zr was treated as orthorhombic. It leaves out electrons, spins, defects, melting and other changes of phase, and any anharmonicity beyond the modes' shift with strain.", "At 300 K the mean linear coefficient is 11.1 × 10⁻⁶/K: 11.0 across c and 11.2 along c. The mean coefficient is 1.6 at 100 K, 7.1 at 200 K, 13.4 at 400 K, 14.7 at 500 K, 16.1 at 700 K and 16.9 at 1000 K, and averages 15.3 from 300 to 1000 K. The modes and the stiffness are kept as at 0 K, so a real crystal's coefficient usually rises further when hot.", "At 300 K the coefficient is the mean Grüneisen parameter, 1.31, times the heat capacity, 3.23 J/(K cm³), over three times the bulk modulus, 126.9 GPa by Reuss's bound, all at the volume that zero-point motion gives at 0 K. The first two multiply to the thermal pressure coefficient, by which the pressure rises at fixed volume: 4.22 MPa/K.", "The lowest third of the modes, at 319 cm⁻¹ on average and with 91% of their kinetic energy on Be, have a Grüneisen parameter of 1.30, and add 4.9 × 10⁻⁶/K to the mean coefficient. For the middle third (501 cm⁻¹, 78% on Be) those are 1.37 and 3.9, and for the highest (711 cm⁻¹, 71% on Be) 1.22 and 2.3.", "If the cell were held, the thermal pressure would grow by 4.16 across c and 4.33 along c, in MPa/K. The compliances that turn that into strain, at the volume of 0 K, are S₁₁ + S₁₂ = 3.39, S₁₃ = −0.72 and S₃₃ = 3.97 per TPa.", "Zero-point motion changes the static crystal's volume by +1.91%, and warming to 300 K by a further +0.42%. That takes the bulk modulus from the static crystal's 135.6 GPa to 125.0. The heat capacity at 300 K is 15.5 J/(K·mol of atoms) at constant volume, and 15.7 at constant pressure."], "on_the_method": {"caveats": ["The phonons are on a dense mesh, with the crystal pulled and pushed a little. The axes are those of its cell in P4/nmm, with a = 3.35 and c = 7.00 Å. The values along them are very unsure: the length of our pulls alone can part two equivalent directions by 10 × 10⁻⁶/K, as it did when hcp Zr was treated as orthorhombic. It leaves out electrons, spins, defects, melting and other changes of phase, and any anharmonicity beyond the modes' shift with strain."]}}, "run_times": {"this_calculation": ["The learned potential PET-OMat, relaxation (10 atoms): 12 s on 4 vCPUs (AMD EPYC).", "The learned potential PET-OMat, relaxation, and quasi-harmonic phonons in supercells (10-atom unit cell): 2.4 min on 4 vCPUs (AMD EPYC).", "Together these used 10 vCPU-minutes."]}}